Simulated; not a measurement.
{"formula": "Y4Co3", "space_group": "R-3m", "property": "Bader charges", "method": {"name": "r²SCAN, with Bader's analysis of the density", "program": "our DFT code", "known_error": "In our tests on over 100 crystals, our DFT code's and VASP's mean charges of an element differed by 0.01 e in the median, and by about 0.3 e at most, in perchlorates, where our DFT code's match a calculation with all the electrons."}, "notes": ["Sites are numbered by element in the order of the structure's list, and are given only where an element's atoms differ by 0.05 e or more.", "A Bader charge is not an oxidation state: in a salt it's usually smaller, and in an alloy it also counts how the atoms share the space.", "Our own script averages the atoms' charges, and gives any maximum of the density on a bond between two like atoms of a non-metal or metalloid to those atoms.", "Electrons between the atoms, as in an electride, count as an atom's unless the density has a maximum there.", "The remaining notes are on the crystal's structure and ground state.", "r²SCAN puts the magnetic metals Cr, Fe and Co too low in energy beside many of their compounds, so one that has been made can seem unstable, most of all where that element is among its competing phases.", "r²SCAN can give a metal moments that are too large, or that the real one lacks, and can choose the wrong order."], "caution": "The crystal's structure or ground state is in some doubt; see the notes after the results.", "values": {"mean_charges_e": {"Y": 1.32, "Co": -1.76}, "charges_of_unlike_sites_e": {"Y1": 1.28, "Y2": 1.36, "Co1": -1.37, "Co2": -1.96}, "mean_basin_volumes_Å3": {"Y": 18.0, "Co": 26.8}}, "structure": {"cell": {"a": 4.764, "c": 23.236}, "sites": [["Y", "6c", 0, 0, 0.1252], ["Y", "6c", 0, 0, 0.376], ["Co", "3a", 0, 0, 0], ["Co", "6c", 0, 0, 0.2525]], "relaxed_in": "r²SCAN", "starting_structure": "a guess, made by putting other elements into a known structure and scaling its cell"}, "ground_state": {"method": "r²SCAN", "program": "our DFT code", "energy_above_hull_meV_per_atom": 95, "magnetic_order": "antiferromagnetic"}, "notes_on_the_results": {"notes": ["The remaining notes are on the crystal's structure and ground state.", "In its magnetic order, a distortion strains the crystal by up to 1.0% and shifts atoms by up to 0.03 Å, which is averaged out in the structure that is given."]}, "run_times": {"this_property": ["Our DFT code, r²SCAN single point with Bader charges (14 atoms, 288 k-points, spin-polarised): 61 s on 16 vCPUs (Intel Xeon)."]}}